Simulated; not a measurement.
{"formula": "YInF6", "space_group": "Fm-3m", "property": "point defect", "of": {"defect": "interstitial H"}, "method": {"name": "HSE06 supercell at one k-point, with the atoms held where r²SCAN left them after a search in PBEsol, and corrected for its size", "program": "VASP 6.6.1, with our DFT code for the band gap and the permittivities, and pydefect 0.10.1 for the correction", "known_error": "Hydrogen's levels were 0.09 eV from measured ones on average in eight semiconductors, though in wide gaps it came out deep where a shallow state is also seen."}, "notes": ["Charges from +1 to −1 were calculated, in a supercell of 48 atoms whose images lie 10.4 Å apart. There, at one mean-value k-point, away from Γ, VASP relaxed eight defect structures with PBEsol, and then, with r²SCAN, the best at each charge that the defect held. A relaxation stops, often at its first step in the second functional, once it is predicted to gain under 4 meV more in the first or 8 meV in the second, and that gain is counted. One that runs out of steps may have up to 50 meV left. The size correction (after Kumagai and Oba) uses a static permittivity of 5.5.", "Only its likeliest places were calculated, so a lower one may have been missed. Only the nearest neighbours are listed, so longer bonds may be left out.", "The remaining notes are on the crystal's structure and ground state.", "The gap of a halide in r²SCAN is typically 25 to 35% too narrow, by our tests."], "caution": "Some of these results are doubtful; see the notes after them.", "values": {"host_band_gap_eV": 8.29, "stable_charges": [1, -1], "transition_levels": [{"charges": "+1/-1", "above_valence_band_eV": 6.01, "below_conduction_band_eV": 2.28}]}, "structure": {"cell": {"a": 8.488}, "sites": [["Y", "4a", 0, 0, 0], ["In", "4b", 0.5, 0.5, 0.5], ["F", "24e", 0.2558, 0, 0]], "relaxed_in": "r²SCAN", "starting_structure": "a calculated one from the Alexandria database"}, "ground_state": {"method": "r²SCAN", "program": "our DFT code", "energy_above_hull_meV_per_atom": 53, "magnetic_order": "none"}, "notes_on_the_results": {"notes": ["VASP then ran HSE06 on three of the defect's structures and on the perfect cell, with the atoms held. Those are the states that were stable in r²SCAN or might become so, and the hybrid hasn't tested any other charge. The valence-band top is the perfect cell's highest level, moved by r²SCAN's step from its k-point to the true top, and the gap of 8.3 eV is HSE06's by our DFT code.", "As the Fermi level rises through the gap, the defect's charge goes from +1 to −1. (+1/−1) lies 6.01 eV above the valence-band top and 2.28 eV below the conduction-band bottom. It takes more than one electron at once (negative U), and there the charge 0 lies 0.52 eV higher.", "Counting from the valence-band top, the study from r²SCAN's energies, in the same gap, has (+1/−1) at 5.87 eV.", "At a charge of +1, it has 2 F at 1.10 to 1.23 Å. At a charge of −1, it has 1 In at 1.72 Å, and 3 F atoms have moved 0.7 to 0.8 Å away from it.", "At a charge of −1 at least one starting structure didn't settle, or rearranged the whole cell, and is left out.", "HSE06 often makes so wide a gap too narrow, by a few tenths of an eV or, in the widest, by over 2 eV, so levels may lie further from one edge or both than is given, and one just inside the true gap may be missed."]}, "run_times": {"this_property": ["Our DFT code, r²SCAN single point (8 atoms, 4×4×4 k-mesh): 7 s on 4 vCPUs (Intel Xeon).", "Our DFT code, HSE06 single point (8 atoms, 3×3×3 k-mesh): 4 s on 16 vCPUs (AMD EPYC).", "Our DFT code, r²SCAN single point with band energies (8 atoms, 5×5×5 k-mesh, bands at 4 k-points): 8 s on 4 vCPUs (Intel Xeon).", "Our DFT code, r²SCAN DFPT Γ-point phonons, permittivity and Born charges with their ground state (8 atoms, 4×4×4 k-mesh, further k-points of its own for the field's response): 26 s on 4 vCPUs (AMD EPYC).", "pydefect, finite-size charge corrections, 10 runs: 2 to 3 s each on 4 vCPUs (Intel Xeon), summing to 24 s.", "Its runs, timed or not, include those on the perfect crystal, and the semilocal search for the defect's structures."]}}